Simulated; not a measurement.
{"formula": "MgV1.75Al0.25O4", "space_group": "I4_1/a", "property": "random alloy", "of": {"alloy": "Mg(V1-xAlx)2O4", "x": 0.125}, "method": {"name": "r²SCAN+U (U = 1 eV on V) on a special quasirandom cell of 56 atoms, at 0 K and without the entropy of mixing; the gap is HSE06's without spin–orbit coupling, from that cell's highest filled level to its lowest empty one", "program": "The DFT code, and icet 4.0 for the arrangement", "known_error": "In our tests on seven magnetic oxides of Ti or V, HSE06's gap was 0.9 to 2.2 eV wider than the measured one."}, "notes": ["The gap is that of one small arrangement, whose outermost levels may lie on a few atoms, so it can differ in a larger cell.", "In our tests two codes' mixing energies differed by up to 1.3 meV per atom, which here would be 0.04 eV in the interaction parameter.", "r²SCAN+U can choose the wrong magnetic order for an end member, or give one to a crystal that really has none.", "The cell holds only 2 Al atoms, so it is a rough stand-in for a random alloy.", "The distances are means over each shared site's 6 nearest atoms.", "The formation energy is relative to hcp Mg, V's fitted energy, fcc Al and O₂'s fitted energy."], "structure": {"origin_choice": 2, "cell": {"a": 5.959, "c": 8.312}, "sites": [["Mg", "4a", 0, 0.25, 0.125], [{"V": 0.875, "Al": 0.125}, "8d", 0, 0, 0.5], ["O", "16f", 0.0075, 0.0203, 0.7393]], "relaxed_in": "r²SCAN+U", "starting_structure": "one between the relaxed MgV2O4 and MgAl2O4, both begun in the structure of MgV2O4, which is a measured one from the Crystallography Open Database"}, "values": {"band_gap_eV": 2.82, "mixing_energy_meV_per_atom": 5.2, "interaction_parameter_eV_per_shared_site": 0.167, "formation_energy_eV_per_atom": -2.775, "net_spin_moment_μB_per_atom": 0.0, "mean_sizes_of_spin_moments_in_atomic_spheres_μB": {"V": 1.5}, "density_g_per_cm3": 4.15, "volume_Å3_per_atom": 10.54, "volume_above_vegards_law_percent": 0.1, "mean_nearest_neighbour_distances_Å": {"V–O": 2.03, "Al–O": 1.93}}, "ground_state": {"method": "r²SCAN+U", "program": "dft", "energy_above_hull_meV_per_atom": 5}, "notes_on_the_results": {"notes": ["The cell's spins were started in the antiferromagnetic order that was found for MgV2O4, with its ions' orbitals filled as in the end members. No other start was tried, so a lower state may exist, and a real alloy's spins may be disordered. The mixing energy is taken from each end member's own lowest state, which for MgAl2O4 has no moments.", "The search for the arrangement kept half of the Al atoms on the sites of each direction of spin, as a random alloy has them on average.", "The structure is the supercell's average, in MgV2O4's symmetry, and the atoms lie up to 0.13 Å from its sites. A learned potential took the relaxation's first steps, and DFT finished it."]}, "run_times": {"this_property": ["r²SCAN+U single point (14 atoms, 4×4×4 k-mesh, spin-polarised): 11 s on 4 vCPUs (AMD EPYC).", "r²SCAN+U search for the lowest filling of the orbitals, 3 runs (spin-polarised, light settings): from 22 s (28 atoms, 8 k-points) to 4.5 min (14 atoms, 16 k-points) on 4 vCPUs (AMD EPYC), summing to 6.6 min.", "r²SCAN+U single point, 14 runs: from 6 s (14 atoms, 4×4×4 k-mesh, light settings) to 37 s (14 atoms, 4×4×4 k-mesh, spin-polarised) on 4 vCPUs (AMD EPYC), summing to 4.5 min.", "r²SCAN+U single point, 3 runs (spin-polarised): from 10 s (28 atoms, 32 k-points, light settings) to 9.8 min (56 atoms, 96 k-points) on 16 vCPUs, summing to 10 min.", "r²SCAN+U relaxation (14 atoms, 4×4×4 k-mesh, spin-polarised, 7 steps): 19 s on 4 vCPUs (AMD EPYC).", "r²SCAN+U relaxation, 6 runs (spin-polarised): from 8 s (14 atoms, 288 k-points, 2 steps) to 4.3 min (56 atoms, 3×3×3 k-mesh, 3 steps) on 16 vCPUs, summing to 5.7 min.", "r²SCAN+U single point with band energies, 4 runs (spin-polarised): from 22 s (28 atoms, 144 k-points, bands at 53 k-points) to 15 min (56 atoms, 96 k-points, bands at 96 k-points) on 16 vCPUs, summing to 21 min.", "The learned potential PET-MAD, first guess at the structure, which DFT may not use (28 atoms): 15 s on 4 vCPUs (AMD EPYC).", "r²SCAN single point, 4 runs: from 9 s (14 atoms, 7×7×7 k-mesh) to 24 s (28 atoms, 36 k-points, spin-polarised) on 4 vCPUs (Intel Xeon), summing to 75 s.", "r²SCAN relaxation, 2 runs (28 atoms, 36 k-points, 6 steps): 8 to 11 s each on 16 vCPUs (Intel Xeon).", "r²SCAN relaxation (28 atoms, 36 k-points, 2 steps): 15 s on 4 vCPUs (Intel Xeon).", "r²SCAN single point with band energies, 2 runs (14 atoms, 7×7×7 k-mesh): 8 s (bands at 9 k-points) and 10 s (bands at 33 k-points) on 4 vCPUs (Intel Xeon).", "The learned potential PET-OMat, relaxations of the shaken end members, with the choice of their supercell (56 atoms): 29 s on 4 vCPUs (AMD EPYC).", "icet and the learned potential PET-OMat, search for a special quasirandom structure, and its relaxation to start DFT from, 2 runs (56 atoms): 26 to 36 s each on 4 vCPUs.", "r²SCAN+U relaxation, unconverged (56 atoms, 3×3×3 k-mesh, spin-polarised, 6 steps): 21 min on 16 vCPUs (Intel Xeon).", "HSE06 single point (56 atoms, 18 k-points, spin-polarised): 8.1 min on 32 vCPUs (Intel Xeon).", "Together these used 21 vCPU-hours.", "Its runs, timed or not, include those on its pure end members."]}}